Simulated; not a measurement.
{"formula": "CoSi2", "space_group": "Fm-3m", "property": "relaxed structure and ground state", "method": {"name": "PBEsol", "program": "VASP 6.6.1", "in_general": "The crystal is relaxed with density functional theory in VASP, a plane-wave PAW code, using PBEsol, a GGA functional, with spin. DFT starts from a learned potential's guess (PET-MAD or PET-OMat) where that lies near the starting structure, and from the starting structure too where the guess goes far. A few collinear magnetic orders are tried wherever a moment survives, and the relaxation keeps the starting symmetry unless such an order lowers it. All this is at 0 K, for perfectly ordered crystals, without zero-point energy, spin–orbit coupling, a Hubbard U or long-range dispersion forces. VASP gives the energies, forces and stresses, and our own optimiser moves the atoms and the cell, with the stress corrected for the finite cutoff."}, "structure": {"cell": {"a": 5.315}, "sites": [["Co", "4a", 0, 0, 0], ["Si", "8c", 0.25, 0.25, 0.25]], "relaxed_in": "PBEsol", "starting_structure": "a measured one from the Crystallography Open Database", "before_relaxation": {"space_group": "Fm-3m", "cell": {"a": 5.365}, "sites": [["Co", "4a", 0, 0, 0], ["Si", "8c", 0.25, 0.25, 0.25]]}}, "values": {"volume_Å3_per_atom": 12.51, "density_g_per_cm3": 5.09, "formation_energy_eV_per_atom": -0.581, "band_gap_eV": 0.0, "magnetic_order": "none"}, "measured": ["Measured at an unlisted temperature: a = 5.365 Å (Comptes Rendus Hebdomadaires des Seances de l'Academie des Sciences 231, 626, 1950; COD 1008148). The relaxed volume is 2.8% smaller."], "notes_on_the_results": {"notes": ["Relaxed CoSi₂: space group Fm-3m, 3 atoms in the primitive cell, 12.51 Å³ per atom, 5.09 g/cm³", "Neighbours: Co has 8 Si at 2.30 Å [cube]. Si has 4 Co at 2.30 Å and 6 Si at 2.66 Å. The shortest Co–Co distance is 3.76 Å.", "Formation energy: −0.581 eV per atom, from ferromagnetic hcp Co (space group P6_3/mmc) and Si (space group Fd-3m).", "Magnetism: no moments. No lower state came from starting with parallel spins.", "Band gap (PBEsol): none, so it is a metal. The density of states at the Fermi level, averaged over about 0.1 eV, is 0.34 per eV per atom."]}, "run_times": {"this_calculation": ["VASP, PBEsol single point, 3 runs (3 atoms, light settings): from 6 s (9×9×9 k-mesh) to 13 s (9×9×9 k-mesh, spin-polarised) on 16 vCPUs, summing to 28 s.", "The learned potential PET-OMat, finite-difference Hessian to precondition DFT's relaxation, 2 runs (3 atoms): 9 s each on 4 vCPUs (AMD EPYC).", "VASP, PBEsol relaxation, 2 runs (3 atoms, 3 steps): 14 s (8×8×8 k-mesh) and 25 s (14×14×14 k-mesh) on 16 vCPUs.", "VASP, PBEsol single point with band energies (3 atoms, 11×11×11 k-mesh, bands at 108 k-points): 12 s on 16 vCPUs (AMD EPYC).", "Together these used 22 vCPU-minutes."]}}